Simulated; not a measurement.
{"formula": "Cu2CdGeSe2S2", "space_group": "C2", "property": "core-level binding energy in X-ray photoemission", "of": {"line": "S 2p3/2"}, "method": {"name": "HSE06 without the valence electrons' spin–orbit coupling, with a core electron taken out of one atom in a supercell of 48 atoms, and the valence electrons relaxed (ΔSCF)", "program": "dft", "known_error": "In our tests without moments, this calculation in HSE06 missed 25 measured lines of B to Ti by 0.45 eV on average, mostly on the low side."}, "notes": ["The hole leaves the supercell charged. The DFT code adds 0.21 eV for its periodic images, with the electrons' permittivity of 9.3 to 10.4 that it gives in r²SCAN.", "Counted from the valence band's top, an energy tells as much of that top as of the atom's charge, and a spectrum that is counted from the Fermi level would lie higher.", "The energies are the calculation's own, with no measured line to set their scale. In the supercell, the DFT code's search for a lower state of the electrons was off. Satellites, vibrations and surfaces are left out.", "The remaining notes are on the crystal's structure and ground state.", "r²SCAN puts Cu's and Ag's filled d levels too high, so such a compound's gap is typically 0.6 to 1.1 eV too narrow, and can close."], "structure": {"cell": {"a": 12.092, "b": 5.626, "c": 5.64, "beta": 117.02}, "sites": [["Cu", "4c", 0.2505, 0, 0.2798], ["Cd", "2a", 0, 0.4955, 0], ["Ge", "2b", 0, 0.015, 0.5], ["Se", "4c", 0.1381, 0.7775, 0.8663], ["S", "4c", 0.1313, 0.2344, 0.4021]], "relaxed_in": "r²SCAN", "starting_structure": "a calculated one from the Open Quantum Materials Database"}, "values": {"binding_energy_from_the_valence_band_top_eV": 161.43, "counted_from": "the valence band's top"}, "ground_state": {"method": "r²SCAN", "program": "dft", "energy_above_hull_meV_per_atom": 12, "magnetic_order": "none"}, "notes_on_the_results": {"notes": ["The same calculation in plain r²SCAN gives 164.02 eV. Part of that difference is the core's own, and alike in all of the element's crystals."]}, "run_times": {"this_property": ["HSE06 single point (8 atoms, 48 k-points): 17 s on 16 vCPUs (AMD EPYC).", "r²SCAN DFPT permittivity and Born charges with their ground state (8 atoms, 200 k-points, further k-points of its own for the field's response): 77 s on 16 vCPUs (AMD EPYC).", "pydefect, image-charge correction: 2 s on 4 vCPUs (AMD EPYC).", "HSE06 ΔSCF core-level binding energy from a ground state and a spin-polarised core-hole run (48 atoms, 8 k-points): 70 min on 32 vCPUs (AMD EPYC).", "r²SCAN single point (8 atoms, 48 k-points): 15 s on 4 vCPUs (AMD EPYC).", "r²SCAN ΔSCF core-level binding energy from a ground state and a spin-polarised core-hole run (48 atoms, 8 k-points): 2.4 min on 16 vCPUs (AMD EPYC).", "Together these used 39 vCPU-hours."]}}